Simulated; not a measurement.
{"formula": "Li2GeO3", "space_group": "Cmc2_1", "property": "the optical frequencies, with the atoms that move in each", "method": {"name": "lattice dynamics at Γ, starting from the crystal as relaxed in r²SCAN", "program": "our DFT code", "run_in": "r²SCAN", "as_run": ["Our DFT code calculated the vibrations at Γ by perturbation theory in r²SCAN, for the relaxed crystal."], "in_general": "The harmonic frequencies at the zone centre of the primitive cell are calculated in the ground state's own method and magnetic order, for a metal or an insulator. They leave out the longitudinal shift, anharmonicity and the rest of the zone, so they can't show that a crystal is stable. Against 15 or more crystals' measurements, r²SCAN's and HSE06's highest frequency was typically 2 or 3% off, more if soft. Our DFT code gives the force constants, or VASP the forces on displaced atoms, from which our own scripts take them. The scripts impose the crystal's symmetry and the acoustic sum rule, and find the modes."}, "notes": ["Our DFT code calculated the vibrations at Γ by perturbation theory in r²SCAN, for the relaxed crystal."], "structure": {"cell": {"a": 9.583, "b": 5.449, "c": 4.852}, "sites": [["Li", "8b", 0.1755, 0.158, 0], ["Ge", "4a", 0, 0.3209, 0.4912], ["O", "4a", 0, 0.3654, 0.862], ["O", "8b", 0.1532, 0.1814, 0.3973]], "relaxed_in": "r²SCAN", "starting_structure": "a measured one from the Crystallography Open Database"}, "values": {"lowest_optical_vibration_at_Γ_in_cm⁻¹": 155, "highest_vibration_at_Γ_without_the_longitudinal_shift_in_cm⁻¹": 810}, "notes_on_the_results": {"notes": ["Optical vibrations at Γ in cm⁻¹, each with the element that has the largest share of its kinetic energy: 155 (62% Ge), 173 (52% Ge), 242 (89% O), 252 (87% O), 255 (72% Ge), 266 (38% O), 287 (54% O), 295 (63% O), 304 (76% O), 324 (55% O), 346 (71% Li), 368 (85% Li), 368 (66% Li), 372 (53% O), 392 (72% O), 396 (63% O), 406 (70% O), 437 (75% Li), 453 (77% Li), 461 (84% Li), 494 (72% O), 497 (77% Li), 503 (91% Li), 504 (72% Li), 504 (75% Li), 504 (91% Li), 562 (80% O), 680 (94% O), 721 (88% O), 795 (97% O), 809 (79% O), 809 (79% O), 810 (91% O). In a polar crystal these are the transverse frequencies.", "Each element's frequency in cm⁻¹, if one of its atoms moved in every primitive cell, all in step, with the other atoms held, as a root mean square over sites and directions: Li 423, Ge 362 and O 514. The root mean square of all the frequencies at Γ, with the three acoustic ones as zero, is 462 cm⁻¹."]}, "run_times": {"this_calculation": ["Our DFT code, r²SCAN DFPT Γ-point phonons with their ground state (12 atoms, 96 k-points): 1.8 min on 16 vCPUs (Intel Xeon)."]}}